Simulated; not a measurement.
{"formula": "Tl3PbCl5", "space_group": "P4_1", "property": "relaxed structure and formation energy", "method": {"name": "r²SCAN+rVV10", "program": "dft"}, "notes": ["The values with spin–orbit coupling rest on a further run, with no atom moved. All the others leave it out. In our tests on four compounds of Pb, formation energies lay 0.12 eV per atom below measured enthalpies on average without the coupling, and 0.03 below with it.", "The hull is built from a list of measured and predicted phases of these elements, in the same method. Most of those were relaxed by a learned potential and then loosely by DFT, which in a few left the potential's cell as it was.", "Without spin–orbit coupling, which lowers free atoms of Tl, Pb, Bi and Po, the cohesive energy is too high.", "A label such as Tl1 counts that element's sites, in the structure's order.", "The formation energy is relative to hcp Tl, fcc Pb and Cl₂ molecules.", "Without spin–orbit coupling, the gap in r²SCAN+rVV10 of a halide of Tl or Pb is typically about 10% too narrow.", "With spin–orbit coupling a gap in r²SCAN+rVV10 is usually too narrow, so it needn't be nearer the real one than the gap without."], "caution": "Some of these results are doubtful; see the notes after them.", "values": {"formation_energy_eV_per_atom": -1.299, "energy_above_hull_meV_per_atom": 5, "cohesive_energy_eV_per_atom": 3.16, "band_gap_eV": 3.45, "gap_is_direct": true, "least_direct_gap_eV": 3.45, "density_g_per_cm3": 6.45, "volume_Å3_per_atom": 28.53, "magnetic_order": "none", "formation_energy_with_spin_orbit_eV_per_atom": -1.206, "band_gap_with_spin_orbit_eV": 2.93, "least_direct_gap_with_spin_orbit_eV": 2.93, "dimensions_of_bonding": 3, "is_polar": true, "nearest_neighbours_Å": {"Pb–Cl": 2.8, "Tl–Cl": 3.01}, "neighbours": {"Tl1": "7 Cl at 3.01 to 3.48 Å and 1 Tl at 3.68 Å [1 more Cl at 4.01 Å]", "Tl2": "7 Cl at 3.11 to 3.53 Å and 1 Tl at 3.68 Å [1 more Cl at 4.15 Å]", "Tl3": "7 Cl at 3.03 to 3.37 Å [1 more Cl at 3.70 Å]", "Pb": "7 Cl at 2.80 to 3.25 Å [1 more Cl at 3.44 Å]", "Cl1": "1 Pb at 2.83 Å and 5 Tl at 3.03 to 3.34 Å", "Cl2": "5 Tl at 3.01 to 3.48 Å", "Cl3 and Cl4": "2 Pb at 2.99 to 3.18 Å and 4 Tl at 3.10 to 3.34 Å", "Cl5": "2 Pb at 2.80 and 3.25 Å and 3 Tl (1 at 3.20, 1 at 3.37 and 1 at 3.53 Å)"}, "shortest_distances_of_other_pairs_Å": {"Tl–Pb": 3.72}, "lowest_mixture_of_other_formulas": [{"formula": "TlCl", "space_group": "Pm-3m", "share_of_atoms": 0.556, "formation_energy_eV_per_atom": -1.214, "structure_is_from": "the Materials Project"}, {"formula": "TlPb2Cl5", "space_group": "P2_1/c", "share_of_atoms": 0.444, "formation_energy_eV_per_atom": -1.416, "structure_is_from": "the Materials Project"}], "energy_above_that_mixture_meV_per_atom": 5}, "measured": ["Measured at an unlisted temperature: a = 8.448 Å and c = 14.912 Å (Keller, Zeitschrift für anorganische und allgemeine Chemie 432, 141, 1977; COD 1527622). The relaxed volume is 3.5% smaller. In the measured cell, the relaxed fractional coordinates put the farthest atom 0.31 Å from its measured place.", "Measured: volume 29.56 Å³/atom (diffraction)."], "structure": {"cell": {"a": 8.372, "c": 14.654}, "sites": [["Tl", "4a", -0.0007, 0.1819, 0], ["Tl", "4a", 0.1245, 0.3194, 0.5804], ["Tl", "4a", 0.1835, 0.3679, 0.2694], ["Pb", "4a", 0.2975, 0.5025, 0.8446], ["Cl", "4a", 0.0154, 0.3348, 0.7988], ["Cl", "4a", 0.0385, 0.8055, 0.9018], ["Cl", "4a", 0.1762, 0.6515, 0.6716], ["Cl", "4a", 0.1914, 0.4846, 0.0526], ["Cl", "4a", 0.3664, 0.5182, 0.4555]], "relaxed_in": "r²SCAN+rVV10", "before_relaxation": {"source": "a measured one from the Crystallography Open Database", "space_group": "P4_1", "cell": {"a": 8.448, "c": 14.912}, "sites": [["Tl", "4a", 0.0058, 0.1926, 0], ["Tl", "4a", 0.1212, 0.3198, 0.5756], ["Tl", "4a", 0.1804, 0.3784, 0.2681], ["Pb", "4a", 0.3064, 0.494, 0.8433], ["Cl", "4a", 0.008, 0.313, 0.801], ["Cl", "4a", 0.026, 0.839, 0.907], ["Cl", "4a", 0.157, 0.663, 0.678], ["Cl", "4a", 0.194, 0.49, 0.055], ["Cl", "4a", 0.35, 0.528, 0.455]]}}, "notes_on_the_results": {"notes": ["DFT reaches this structure both by itself and after a learned potential has taken the relaxation's first steps. No distortion of lower symmetry was looked for, except any that an order of spins or orbitals brings, so the crystal may be unstable against one.", "Through its 7 Cl, Tl1 shares faces with 4 Tl and 1 Pb, edges with 3 Tl and 2 Pb, and corners with 7 Tl and 1 Pb. Through its 7 Cl, Tl2 shares faces with 1 Tl and 2 Pb, edges with 6 Tl, and corners with 7 Tl and 4 Pb. Through its 7 Cl, Tl3 shares faces with 3 Tl, edges with 3 Tl and 3 Pb, and corners with 8 Tl and 3 Pb. Through its 7 Cl, Pb shares faces with 3 Tl and 2 Pb, edges with 5 Tl, and corners with 8 Tl.", "Another structure of this formula, one from the Materials Project in space group P2_12_12_1, lies 5 meV per atom below the crystal. That structure has a formation energy of −1.305 eV per atom and 28.6 Å³ per atom, and is listed with 36 atoms in its primitive cell. On its own mesh of k-points, that structure's gap is 3.6 eV in r²SCAN+rVV10.", "The relaxed crystal is itself among the listed phases, one from the Materials Project, and the Materials Project or the COD lists a sample in its space group.", "No moments survive from a start with parallel spins.", "The band gap is direct, at M. The valence bands are as high at a point near k = (0.4, 0.33, 0), to within 0.01 eV. Here k is in the reciprocal axes of the conventional cell.", "Its band edges weren't searched for again with spin–orbit coupling, so its gap with that may be too wide."], "on_the_method": {"known_error": "On compounds with a large volume per atom in our tests, it missed measured formation enthalpies by 0.06 eV per atom and volumes by 1.7% on average. Its competing phases and elements may have used any of our builds. Put on one zero, their energies agreed within 0.13 meV per atom in nine of ten, but about one magnetic run in fifty ended in another state."}}, "run_times": {"relaxation_and_ground_state": ["The learned potential PET-MAD, first guess at the structure, which DFT may not use (36 atoms): 11 s on 4 vCPUs (AMD EPYC).", "r²SCAN+rVV10 single point, 2 runs (36 atoms, 8 k-points, spin-polarised): 15 to 17 s each on 16 vCPUs (AMD EPYC).", "r²SCAN+rVV10 single point (36 atoms, 8 k-points): 24 s on 4 vCPUs (AMD EPYC).", "r²SCAN+rVV10 relaxation, 3 runs (36 atoms): from 21 s (8 k-points, 6 steps) to 32 s (75 k-points, 2 steps) on 16 vCPUs (AMD EPYC), summing to 76 s.", "r²SCAN+rVV10 single point with band energies, 2 runs (36 atoms, 8 k-points): 43 s (bands at 26 k-points) and 52 s (bands at 52 k-points) on 16 vCPUs (AMD EPYC).", "r²SCAN+rVV10+SOC single point with band energies (36 atoms, 8 k-points, bands at 12 k-points): 65 s on 16 vCPUs (AMD EPYC).", "Together these used 74 vCPU-minutes."]}}